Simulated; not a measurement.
{"formula": "RuTe2", "space_group": "Pnnm", "property": "surface energy and band edges", "of": {"face": "(0 1 0)", "termination": "Te, with Ru at 0.86 Å beneath it as cut"}, "method": {"name": "r²SCAN on a slab, with HSE06 for the band edges that are marked so", "program": "dft", "known_error": "In our tests on ten faces, ionisation energies were on average 0.4 eV off in HSE06 and 0.8 in r²SCAN, and up to 1.1 and 1.7 too low (MgO), and seven faces' affinities 0.3 and 0.4 eV off on average, and up to 0.9 and 1.2; the surface energy is untested."}, "notes": ["The band edges given are the crystal's own.", "The surface stress is rough: in our test on one face of a metal, it went from 0.8 to 1.9 N/m with the mesh and the thickness.", "The cut breaks 9.3 Ru–Te (2.64 Å) bonds per nm², for the two new faces together.", "The slab is bare and stoichiometric. A learned potential (PET-OMat) chose its cut and starting positions, from which r²SCAN relaxed it, with its middle held. A reconstruction may have been missed.", "The values leave out spin–orbit coupling."], "caution": "Some of these results are doubtful; see the notes after them.", "structure": {"cell": {"a": 5.334, "b": 6.441, "c": 4.039}, "sites": [["Ru", "2a", 0, 0, 0], ["Te", "4g", 0.2196, 0.3671, 0]], "relaxed_in": "r²SCAN", "starting_structure": "a measured one from the Crystallography Open Database", "slab": {"atoms": 18, "thickness_A": 19.3, "surface_cell": {"a": 4.04, "b": 5.33, "gamma": 90.0}}}, "values": {"surface_energy_J_per_m2": 1.03, "ionisation_energy_eV": 4.69, "electron_affinity_eV": 4.16, "ionisation_energy_hse06_eV": 4.79, "electron_affinity_hse06_eV": 3.72, "work_function_eV": 4.68, "gap_at_face_eV": 0.0, "tensile_surface_stress_averaged_over_directions_N_per_m": 0.4, "outer_atoms_move_out_from_slab_middle_A": {"Te": 0.02}}, "ground_state": {"method": "r²SCAN", "program": "dft", "energy_above_hull_meV_per_atom": 0, "magnetic_order": "none"}, "notes_on_the_results": {"notes": ["The face has states of its own at the Fermi level. Moments or a larger reconstruction could open a gap and lower the energy.", "The band edges in HSE06 rest on its gap for the crystal, of 1.08 eV. In our tests on eight semiconductors of Ru or Ir, HSE06's gaps were 0.3 eV wider than measured on average, and r²SCAN's were the nearer in six.", "HSE06 was run on a mesh that is coarse for a slab with no gap, so its band edges are less sure.", "The remaining notes are on the crystal's structure and ground state.", "Without spin–orbit coupling, a narrow gap in r²SCAN of a compound of Sb, Te, Hg or Tl can be too wide as well as too narrow."]}, "run_times": {"this_property": ["The learned potential PET-OMat, first guess at the structure, which DFT may not use (6 atoms): 9 s on 4 vCPUs (AMD EPYC).", "The learned potential PET-OMat, screening and relaxations of candidate slabs, 3 runs (at most 128 atoms): from 25 s (1 face) to 2.4 min (14 faces) on 16 vCPUs (AMD EPYC), summing to 3.5 min.", "r²SCAN relaxation in a fixed cell, 3 runs (cell with vacuum): from 53 s (24 atoms, 18 k-points, 7 steps) to 93 s (24 atoms, 45 k-points, 5 steps) on 4 vCPUs, summing to 3.6 min.", "r²SCAN relaxation in a fixed cell, 5 runs (cell with vacuum): from 14 s (12 atoms, 30 k-points, 5 steps) to 67 s (36 atoms, 45 k-points, 4 steps) on 16 vCPUs, summing to 3.1 min.", "r²SCAN single point, 8 runs: from 10 s (6 atoms, 275 k-points) to 95 s (30 atoms, 25 k-points, cell with vacuum) on 4 vCPUs, summing to 5.9 min.", "r²SCAN single point, 4 runs (cell with vacuum): from 26 s (12 atoms, 154 k-points) to 80 s (36 atoms, 98 k-points) on 16 vCPUs (AMD EPYC), summing to 3.0 min.", "r²SCAN single point with band energies, 2 runs (cell with vacuum): 47 s (42 atoms, 25 k-points, bands at 16 k-points) and 71 s (18 atoms, 154 k-points, bands at 33 k-points) on 16 vCPUs (AMD EPYC).", "r²SCAN single point with band energies, 2 runs (6 atoms, bands at 1 k-point): 10 s (128 k-points) and 10 s (180 k-points) on 4 vCPUs (AMD EPYC).", "HSE06 single point with band energies (6 atoms, 128 k-points, bands at 5 k-points): 19 s on 16 vCPUs (AMD EPYC).", "HSE06 single point, 3 runs (cell with vacuum): from 3.3 min (12 atoms, 20 k-points) to 36 min (24 atoms, 15 k-points) on 16 vCPUs (AMD EPYC), summing to 56 min.", "Together these used 19 vCPU-hours.", "These runs were for 3 cuts of its faces together."]}}